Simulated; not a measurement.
{"property": "hyperfine couplings of a paramagnetic defect, as ESR and ENDOR would see them", "host": "α-Al₂O₃", "formula": "Al2O3", "defect": "Mo on a site of Al", "symbol": "Mo_Al", "charge": 2, "spin_S": "1/2", "method": "Every coupling is calculated by DFT, and not measured, in the plane-wave PAW program VASP 6.6.1 (a patched build), with the tensors as in Szász, Hornos, Marsman and Gali (Phys. Rev. B 88, 075202). Each is under its method's name: the screened hybrid HSE06; DD-PBE0, an unscreened hybrid with a share of 1/ε∞ = 0.322 of exact exchange (with ε∞ from r²SCAN in our DFT code); the meta-GGA r²SCAN; or the GGA PBEsol. With less exact exchange a trapped carrier tends to spread further. The cell has 190 sites, on r²SCAN's lattice from our DFT code, with the Γ point alone, a cutoff of 400 eV and the PAW files Al_GW, Mo_sv_GW and O. The starting structure and the spin came from an earlier search over sites, shapes and spins, in r²SCAN and HSE06 in our DFT code. HSE06 relaxed it at that spin, aiming at forces under 0.05 eV/Å. Each method was then made self-consistent at that one structure and spin, from HSE06's orbitals. The contact term includes VASP's perturbative term for the core's polarisation at Mo and O, which VASP finds with a GGA's potential in every method. It leaves out the frozen core's polarisation at Al. The calculation is scalar-relativistic, with no spin–orbit coupling, and so has no g shift and no orbital term. It has no vibrations either. Nuclear spins, moments and abundances are from EasySpin's table, after Stone (IAEA INDC(NDS)-0658 and 0650).", "lab_check": "For transition-metal guests' own nuclei, the method missed its check against 28 measured couplings: HSE06's median error in a coupling's size was 39%, with 8 within 30%. DD-PBE0's was 39%, r²SCAN's 51% and PBEsol's 48%. Even the 16 d³ and d⁵ ions of V to Fe, which have little orbital moment, were all too small in size in HSE06, by 30 to 57%. The 5 d⁷ and d⁸ ions of Co, Ni and Cu, whose orbital term is left out, were all too large, by 15 to 216%. For nuclei other than transition-metal guests' own, the method passed its check against 73 measured couplings of 45 centres: HSE06's median error in a coupling's size was 7%, with 65 within 30%. DD-PBE0's was 7%, r²SCAN's 10% and PBEsol's 19%. HSE06's median error in 16 measured quadrupole couplings' sizes was 8%, and 58 of 71 centres had the point group of their source's model. Signs weren't checked, and many of the measured values were read from abstracts or from others' tables. Another 8 measured centres have no finished calculation.", "known_error": "In tests in HSE06 on a few centres, the largest coupling of the atom with the most spin changed by up to 7% in a cell twice as large (5 centres, in SiC, AlN, Si₃N₄ and HfO₂), by up to 3% with a higher cutoff and finer grids (9 centres), and by under 1% when relaxed further (10). In the first two of those tests, weaker couplings changed by up to 11% and 6%. All of those were at the Γ point. For five more centres in smaller cells of InGaZnO₄, In₂O₃ and ZnO, three of them at a mean-value point, the higher cutoff and finer grids changed none by over 4%. In narrower gaps the spin reaches further, and the errors are larger: for Se⁺ in Si, in PBEsol, 512 sites on a mesh changed the nearest Si's coupling by about 20%, and a weaker one by over a factor of two. Each PAW file was tested on a few small radicals or free ions, against all-electron X2C in PySCF in the same functional, with the coupling's operator by our own code. Each isotope below has VASP's error in a for the worst test with s-like spin, and for the worst with pure p or d spin, whose a comes from polarisation alone, where there was such a test. Those errors are percentages of the all-electron HSE06 value, and a positive one lies on the side away from zero. With p or d spin, much of r²SCAN's and PBEsol's difference from HSE06 in a is this error in the core's treatment, so b and the atoms' spins compare the functionals more fairly. The field gradients weren't tested in that way. Quadrupole couplings of B, Zn, Ga, Ge and In may be somewhat off. Searching 47 defects again, with three times the random moves, found a state that was over 0.1 eV lower at 5 of their 154 stable charges (3%), all in oxides.", "definitions": "Couplings are for H = S·A·I, with the state's whole spin S, and include the sign of the isotope's magnetic moment. The isotropic part a is the contact term. The axial part b is half of the dipolar principal value of largest size, so an axial tensor has a + 2b along its axis and a − b across it. At g = 2, 28.0 MHz splits a line by 1 mT. Vzz is the electric field gradient's principal value of largest size, and η is |Vxx − Vyy|/|Vzz|. In the methods other than HSE06, b and Vzz are from the principal values whose axes lie nearest to HSE06's. An atom's spin is the net spin, in electrons, of all the space that is nearer to it than to any other atom, so a vacancy's is shared among its neighbours. The parts by angular momentum are those within its PAW sphere, which misses much of a diffuse orbital and can take in some of a neighbour's. Places are in Å from the defect's middle. They and the axes are in the Cartesian frame of the primitive cell below. A small v is a vacancy.", "notes": ["Spin lies in the d shell of Mo. Except in high-spin d⁵ and octahedral d³, the missing orbital term can change its couplings by up to a factor of three, or even their sign.", "The quadrupole coupling of Al may be somewhat too small, through its PAW file."], "structure_in_HSE06": {"in_words": "One Mo lies on a 6-fold site of Al, with 6 O at 1.81 to 2.02 Å.", "atoms_as_element_x_y_z_spin": ["Mo 0.00 0.00 0.00 0.78", "O -0.74 1.41 0.86 -0.01", "O -0.88 -1.47 0.84 0.06", "O 1.72 -0.12 0.87 0.07", "O -1.47 -0.07 -1.35 0.03", "O 0.78 -1.27 -1.34 0.00", "O 0.76 1.29 -1.36 0.04"]}, "spin_on_all_atoms_by_element": {"HSE06": {"Al": 0.02, "Mo": 0.78, "O": 0.2}, "DD-PBE0": {"Al": 0.02, "Mo": 0.79, "O": 0.19}, "r²SCAN": {"Al": 0.02, "Mo": 0.78, "O": 0.2}, "PBEsol": {"Al": 0.03, "Mo": 0.73, "O": 0.24}}, "isotopes": {"⁹⁵Mo": {"I": "5/2", "γ/2π_MHz/T": -2.788, "Q_barn": -0.022, "natural_abundance_percent": 15.92, "tests_on_radicals": {"with pure d spin": {"all_electron_a_in_HSE06_MHz": 182, "VASP's_error_percent": {"HSE06": -7, "r²SCAN": -14, "PBEsol": -7}}}}, "¹⁷O": {"I": "5/2", "γ/2π_MHz/T": -5.774, "Q_barn": -0.0256, "natural_abundance_percent": 0.038, "tests_on_radicals": {"with s-like spin": {"all_electron_a_in_HSE06_MHz": -275, "VASP's_error_percent": {"HSE06": 3, "r²SCAN": 15, "PBEsol": 6}}, "with pure p spin": {"all_electron_a_in_HSE06_MHz": -58.8, "VASP's_error_percent": {"HSE06": 5, "r²SCAN": 69, "PBEsol": 19}}, "VASP's_error_in_b_in_HSE06_percent": 2}}, "²⁷Al": {"I": "5/2", "γ/2π_MHz/T": 11.103, "Q_barn": 0.1466, "natural_abundance_percent": 100.0, "tests_on_radicals": {"with s-like spin": {"all_electron_a_in_HSE06_MHz": 640, "VASP's_error_percent": {"HSE06": -1, "r²SCAN": -5, "PBEsol": 0}}, "with pure p spin": {"all_electron_a_in_HSE06_MHz": -118, "VASP's_error_percent": {"HSE06": 4, "r²SCAN": 11, "PBEsol": -4}}, "VASP's_error_in_b_in_HSE06_percent": 0}}}, "about_the_shells": "No symmetry was imposed on the runs. The approximate point group has those of the crystal's operations that keep the nearby atoms within 0.07 Å (0.2 Å in a flexible network, if its bonds match), and the main spins and their couplings within 15%, in HSE06 or on a mesh if one was run. Spins and tensors are averaged over it, since the supercell and its k-point often have less symmetry than the defect. Where they split like nuclei by more than that, the group found is too low. A shell is the nuclei of one element that lie about as far from the defect's middle and whose principal values match within about 5% of the largest, by symmetry or by chance. Its values are their mean, and its place, neighbours and axis are those of one of them. Only the defect's own atoms, those with the most spin and the most strongly coupled are given, and none that lies nearly as close to the defect's image in the next cell. The values are for one frozen structure, whose spin can be gathered on fewer atoms than ESR finds. A real centre that hops or tunnels between like distortions shows their average, and one on another of the host's sites may differ.", "approximate_point_group": "C1", "shells": [{"nucleus": "⁹⁵Mo", "count": 1, "role": "the defect's own and the one with the most spin in HSE06", "place_Å": "0.00 0.00 0.00", "neighbours": "6 O at 1.81 to 2.02 Å", "spin_on_each_atom": {"HSE06": 0.784, "DD-PBE0": 0.792, "r²SCAN": 0.777, "PBEsol": 0.735}, "spin_in_its_sphere_in_HSE06": {"s": 0.003, "d": 0.747, "f": 0.001}, "isotropic_a_MHz": {"HSE06": 89.6, "DD-PBE0": 99.2, "r²SCAN": 82.3, "PBEsol": 63.8}, "core's_part_of_a_in_HSE06_MHz": 19.1, "axial_b_MHz": {"HSE06": 36.2, "DD-PBE0": 36.6, "r²SCAN": 33.3, "PBEsol": 34.5}, "principal_values_in_HSE06_MHz": [162, 58.6, 48.2], "axis_of_b_in_HSE06": "-0.33 0.65 0.69", "quadrupole_coupling_eQVzz/h_MHz": {"HSE06": -6.96, "DD-PBE0": -7.06, "r²SCAN": -6.62, "PBEsol": -6.57}, "η_in_HSE06": 0.22}, {"nucleus": "¹⁷O", "count": 1, "place_Å": "1.72 -0.12 0.87", "from_the_nearest_atom_with_the_most_spin_Å": 1.93, "neighbours": "3 Al at 1.89 to 2.05 Å and 1 Mo at 1.93 Å", "spin_on_each_atom": {"HSE06": 0.07, "DD-PBE0": 0.068, "r²SCAN": 0.073, "PBEsol": 0.079}, "spin_in_its_sphere_in_HSE06": {"s": 0.001, "p": 0.039}, "isotropic_a_MHz": {"HSE06": -2.51, "DD-PBE0": -3.2, "r²SCAN": -8.01, "PBEsol": 0.44}, "core's_part_of_a_in_HSE06_MHz": 7.23, "axial_b_MHz": {"HSE06": -11.4, "DD-PBE0": -11.3, "r²SCAN": -11.4, "PBEsol": -11.8}, "principal_values_in_HSE06_MHz": [-25.3, 9.94, 7.88], "axis_of_b_in_HSE06": "0.25 0.72 -0.65", "quadrupole_coupling_eQVzz/h_MHz": {"HSE06": 3.1, "DD-PBE0": 3.13, "r²SCAN": 2.97, "PBEsol": 2.8}, "η_in_HSE06": 0.81}, {"nucleus": "¹⁷O", "count": 1, "place_Å": "-0.88 -1.47 0.84", "from_the_nearest_atom_with_the_most_spin_Å": 1.9, "neighbours": "3 Al at 1.89 to 2.06 Å and 1 Mo at 1.90 Å", "spin_on_each_atom": {"HSE06": 0.059, "DD-PBE0": 0.058, "r²SCAN": 0.061, "PBEsol": 0.067}, "spin_in_its_sphere_in_HSE06": {"p": 0.029}, "isotropic_a_MHz": {"HSE06": -1.85, "DD-PBE0": -2.35, "r²SCAN": -7.16, "PBEsol": 0.25}, "core's_part_of_a_in_HSE06_MHz": 5.49, "axial_b_MHz": {"HSE06": -10.6, "DD-PBE0": -10.5, "r²SCAN": -10.5, "PBEsol": -10.6}, "principal_values_in_HSE06_MHz": [-23.0, 10.8, 6.65], "axis_of_b_in_HSE06": "0.71 -0.28 0.65", "quadrupole_coupling_eQVzz/h_MHz": {"HSE06": -2.01, "DD-PBE0": -2.02, "r²SCAN": -1.96, "PBEsol": -1.86}, "η_in_HSE06": 0.77}, {"nucleus": "²⁷Al", "count": 1, "place_Å": "-2.45 -1.46 -0.49", "from_the_nearest_atom_with_the_most_spin_Å": 2.89, "neighbours": "6 O at 1.80 to 2.06 Å", "spin_on_each_atom": {"HSE06": 0.004, "DD-PBE0": 0.004, "r²SCAN": 0.005, "PBEsol": 0.006}, "spin_in_its_sphere_in_HSE06": {"s": 0.002, "p": 0.001}, "isotropic_a_MHz": {"HSE06": 20.0, "DD-PBE0": 18.9, "r²SCAN": 21.4, "PBEsol": 26.1}, "axial_b_MHz": {"HSE06": 1.3, "DD-PBE0": 1.28, "r²SCAN": 1.27, "PBEsol": 1.41}, "principal_values_in_HSE06_MHz": [22.6, 18.9, 18.5], "axis_of_b_in_HSE06": "0.84 0.52 0.12", "quadrupole_coupling_eQVzz/h_MHz": {"HSE06": -3.3, "DD-PBE0": -3.34, "r²SCAN": -3.13, "PBEsol": -3.14}, "η_in_HSE06": 0.31}, {"nucleus": "²⁷Al", "count": 1, "place_Å": "0.06 -2.83 1.73", "from_the_nearest_atom_with_the_most_spin_Å": 3.32, "neighbours": "6 O at 1.84 to 1.96 Å", "spin_on_each_atom": {"HSE06": 0.005, "DD-PBE0": 0.005, "r²SCAN": 0.005, "PBEsol": 0.006}, "spin_in_its_sphere_in_HSE06": {"s": 0.002, "p": 0.003, "d": 0.001}, "isotropic_a_MHz": {"HSE06": 15.5, "DD-PBE0": 14.7, "r²SCAN": 17.5, "PBEsol": 20.1}, "axial_b_MHz": {"HSE06": 1.56, "DD-PBE0": 1.53, "r²SCAN": 1.61, "PBEsol": 1.71}, "principal_values_in_HSE06_MHz": [18.7, 14.1, 13.8], "axis_of_b_in_HSE06": "-0.35 0.81 -0.47", "quadrupole_coupling_eQVzz/h_MHz": {"HSE06": -1.73, "DD-PBE0": -1.76, "r²SCAN": -1.63, "PBEsol": -1.62}, "η_in_HSE06": 0.17}, {"nucleus": "¹⁷O", "count": 1, "place_Å": "0.76 1.29 -1.36", "from_the_nearest_atom_with_the_most_spin_Å": 2.02, "neighbours": "3 Al at 1.89 to 2.07 Å and 1 Mo at 2.02 Å", "spin_on_each_atom": {"HSE06": 0.041, "DD-PBE0": 0.04, "r²SCAN": 0.043, "PBEsol": 0.047}, "spin_in_its_sphere_in_HSE06": {"s": 0.001, "p": 0.02}, "isotropic_a_MHz": {"HSE06": -3.81, "DD-PBE0": -4.02, "r²SCAN": -7.58, "PBEsol": -2.63}, "core's_part_of_a_in_HSE06_MHz": 3.69, "axial_b_MHz": {"HSE06": -6.35, "DD-PBE0": -6.25, "r²SCAN": -6.3, "PBEsol": -6.63}, "principal_values_in_HSE06_MHz": [-16.5, 3.02, 2.06], "axis_of_b_in_HSE06": "0.95 0.15 0.28", "quadrupole_coupling_eQVzz/h_MHz": {"HSE06": 3.11, "DD-PBE0": 3.13, "r²SCAN": 2.97, "PBEsol": 2.88}, "η_in_HSE06": 0.11}, {"nucleus": "²⁷Al", "count": 1, "place_Å": "2.44 -1.42 2.20", "from_the_nearest_atom_with_the_most_spin_Å": 3.58, "neighbours": "6 O at 1.83 to 2.00 Å", "spin_on_each_atom": {"HSE06": 0.005, "DD-PBE0": 0.005, "r²SCAN": 0.006, "PBEsol": 0.007}, "spin_in_its_sphere_in_HSE06": {"s": 0.001, "p": 0.002, "d": 0.001}, "isotropic_a_MHz": {"HSE06": 11.9, "DD-PBE0": 10.9, "r²SCAN": 13.7, "PBEsol": 17.0}, "axial_b_MHz": {"HSE06": 1.46, "DD-PBE0": 1.41, "r²SCAN": 1.53, "PBEsol": 1.67}, "principal_values_in_HSE06_MHz": [14.8, 10.5, 10.3], "axis_of_b_in_HSE06": "0.52 -0.57 0.63", "quadrupole_coupling_eQVzz/h_MHz": {"HSE06": 3.22, "DD-PBE0": 3.26, "r²SCAN": 3.05, "PBEsol": 3.04}, "η_in_HSE06": 0.28}, {"nucleus": "²⁷Al", "count": 1, "place_Å": "2.46 1.36 -2.20", "from_the_nearest_atom_with_the_most_spin_Å": 3.57, "neighbours": "6 O at 1.85 to 1.98 Å", "spin_on_each_atom": {"HSE06": 0.003, "DD-PBE0": 0.003, "r²SCAN": 0.003, "PBEsol": 0.004}, "spin_in_its_sphere_in_HSE06": {"s": 0.001, "p": 0.001, "d": 0.001}, "isotropic_a_MHz": {"HSE06": 7.62, "DD-PBE0": 7.07, "r²SCAN": 8.96, "PBEsol": 10.6}, "axial_b_MHz": {"HSE06": 1.01, "DD-PBE0": 0.98, "r²SCAN": 1.06, "PBEsol": 1.12}, "principal_values_in_HSE06_MHz": [9.64, 6.68, 6.55], "axis_of_b_in_HSE06": "0.78 0.15 -0.60", "quadrupole_coupling_eQVzz/h_MHz": {"HSE06": -1.73, "DD-PBE0": -1.76, "r²SCAN": -1.62, "PBEsol": -1.59}, "η_in_HSE06": 0.52}], "agreement_between_methods": {"about": "Each is against HSE06. The overlap is 1 − Σ|s − s′|/Σ(|s| + |s′|) over all atoms, and is 1 where their spins are the same. The counts and the mean are over the shells above that have a principal value of 5 MHz or more in HSE06, and the mean is of the changes' sizes, in the principal value whose axis lies nearest to that of HSE06's largest.", "DD-PBE0": {"overlap_of_the_atoms'_spins": 0.99, "shells_with_the_same_sign_of_a": "8 of 8", "same_strongest_shell": true, "mean_change_in_the_largest_principal_value_percent": 4}, "r²SCAN": {"overlap_of_the_atoms'_spins": 0.99, "shells_with_the_same_sign_of_a": "8 of 8", "same_strongest_shell": true, "mean_change_in_the_largest_principal_value_percent": 15}, "PBEsol": {"overlap_of_the_atoms'_spins": 0.95, "shells_with_the_same_sign_of_a": "6 of 8", "same_strongest_shell": true, "mean_change_in_the_largest_principal_value_percent": 21}}, "host_crystal": {"space_group": "R-3c", "primitive_cell_Å": ["-4.7596 0.0000 0.0000", "2.3798 -4.1219 0.0000", "-2.3798 1.3740 4.3321"], "supercell_matrix": [[-2, -3, -1], [0, 2, -1], [3, 0, -1]], "nearest_image_Å": 12.7}, "run_times": ["a rough start in PBEsol or PBEsol+U, an HSE06 relaxation, and the couplings in HSE06 and then in the three other methods, in VASP (190 atoms): 7,465 s on 16 vCPUs (Intel Xeon)."]}